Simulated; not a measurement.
{"formula": "Sr2Bi2O2Se3", "space_group": "C2/m", "property": "self-trapping of a carrier as a small polaron", "of": {"carrier": "electron"}, "method": {"name": "r²SCAN supercell at one k-point, searched from several distortions in PBEsol, with the carrier's self-interaction avoided by taking its energy from an orbital of the distorted, neutral cell and its forces from a run with a twentieth of it", "program": "VASP 6.6.1, with our DFT code for the permittivities", "known_error": "In 34 cases in oxides and halides, of which only three were free holes, it agreed with measurement on whether a carrier traps itself."}, "notes": ["A starting distortion around a single atom was calculated for Bi, and for no other element.", "Only a few of the crystal's bonds and sites were distorted, so a trap elsewhere isn't ruled out.", "The values leave out spin–orbit coupling.", "The remaining notes are on the crystal's structure and ground state.", "Without spin–orbit coupling, the gap in r²SCAN of a compound of Pb, Bi or Po can be far wider than the real one, as it is in PbTe and Bi₂Te₃.", "With spin–orbit coupling a gap in r²SCAN is usually too narrow, so it needn't be nearer the real one than the gap without."], "values": {"trapping_energy_eV": 0.0}, "structure": {"cell": {"a": 13.566, "b": 4.101, "c": 9.581, "beta": 123.17}, "sites": [["Sr", "4i", 0.1069, 0, 0.3977], ["Bi", "4i", 0.3086, 0, 0.8624], ["O", "4i", 0.3126, 0, 0.6479], ["Se", "2a", 0, 0, 0], ["Se", "4i", 0.3714, 0, 0.2858]], "relaxed_in": "r²SCAN", "starting_structure": "a measured one from the Crystallography Open Database"}, "ground_state": {"method": "r²SCAN", "program": "our DFT code", "energy_above_hull_meV_per_atom": 0, "magnetic_order": "none"}, "notes_on_the_results": {"notes": ["The supercell has 54 atoms, and its images lie 10.2 Å apart. In that cell, at one mean-value k-point, away from Γ, VASP relaxed three starting distortions with PBEsol, in which none bound the electron, and then the likeliest of them with r²SCAN. In r²SCAN, at that k-point, the undistorted cell's lowest empty orbital is 67% on Bi, 24% on Se and 6% on O, counting only what lies within spheres about the atoms, which would miss much of it if it is s-like.", "No self-trapped electron was found. From the likeliest starting structure it spread too far to count as localised in both functionals, even when the forces that it exerts on the atoms were artificially increased. So the trapping energy is given as 0. A large polaron, wider than the cell, isn't ruled out.", "The remaining notes are on the crystal's structure and ground state.", "The crystal's relaxation began in space group P2_1/c with 18 atoms in the primitive cell, and ended within 0.03 Å of the higher symmetry of space group C2/m."]}, "run_times": {"this_property": ["Our DFT code, r²SCAN single point (9 atoms, 48 k-points): 8 s on 4 vCPUs (AMD EPYC).", "Our DFT code, r²SCAN DFPT Γ-point phonons, permittivity and Born charges with their ground state (9 atoms, 81 k-points, 375-point k-mesh for the density and further k-points of its own for the field's response): 1.9 min on 16 vCPUs (AMD EPYC)."]}}